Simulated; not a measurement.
{"formula": "Y2AsP", "space_group": "P4/mmm", "property": "Bader charges", "method": {"name": "r²SCAN, with Bader's analysis of the density", "program": "our DFT code", "known_error": "In our tests on over 100 crystals, our DFT code's and VASP's mean charges of an element differed by 0.01 e in the median, and by about 0.3 e at most, in perchlorates, where our DFT code's match a calculation with all the electrons."}, "notes": ["A Bader charge is not an oxidation state: in a salt it's usually smaller, and in an alloy it also counts how the atoms share the space.", "Our own script averages the atoms' charges, and gives any maximum of the density on a bond between two like atoms of a non-metal or metalloid to those atoms.", "Electrons between the atoms, as in an electride, count as an atom's unless the density has a maximum there."], "structure": {"cell": {"a": 4.069, "c": 5.755}, "sites": [["Y", "1a", 0, 0, 0], ["Y", "1d", 0.5, 0.5, 0.5], ["As", "1b", 0, 0, 0.5], ["P", "1c", 0.5, 0.5, 0]], "relaxed_in": "r²SCAN", "starting_structure": "a calculated one from the Alexandria database"}, "values": {"mean_charges_e": {"Y": 1.85, "As": -1.82, "P": -1.88}, "mean_basin_volumes_Å3": {"Y": 15.3, "As": 32.8, "P": 31.9}}, "ground_state": {"method": "r²SCAN", "program": "our DFT code", "energy_above_hull_meV_per_atom": 9, "magnetic_order": "none"}, "run_times": {"this_property": ["Our DFT code, r²SCAN single point with Bader charges (4 atoms, 2,048 k-points): 25 s on 4 vCPUs (Intel Xeon)."]}}